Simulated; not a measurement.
{"material": "amorphous Ca₀.₉Mg₀.₁O₁ on 4H-SiC", "family": "amorphous insulators on GaN and silicon carbide", "design": {"channel": "4H-SiC", "host": "Ca", "guest": "Mg", "share": 0.1, "nitrogen": 0}, "what": "one cell of amorphous Ca₀.₉Mg₀.₁O₁", "formula": "Ca51Mg6O57", "method": "Quenched from the melt with the learned potential PET-MAD, which also gave the vibrations, and relaxed with its cell in r²SCAN (our DFT code). The gap with vibrations is from one snapshot, so its difference from the gap at rest is noisy. A gap is at Γ. It passes over one filled level for every 20 anions, and up to as many empty ones that are spread over fewer than ten atoms. The optical permittivity is from r²SCAN in VASP.", "check_against_measurements": {"summary": "Barriers for holes were compared with 18 photoemission values from three groups, mostly of simple oxides on GaN. A change of insulator within one group's values was 0.63 eV off, against 1.03 eV for predicting no change, but among the metal oxides alone it was hardly better than predicting no change. Barriers for electrons failed the same check (1.6 eV off, no better than no change), and oxynitrides, the interface's own dipole and the other properties are unchecked.", "properties": {"barrier for holes": {"bar": "missed, with an error in a change of 0.63 eV, where 0.5 was allowed and predicting no change gives 1.03", "least_change_taken_as_resolved": "0.65 eV"}}, "failed": {"barrier for electrons": "an error in a change of 1.63 eV, against a bar of 0.50 and 1.60 for predicting no change"}}, "known_limit": "Against 12 measured cases on GaN and SiC, ten of this method's conduction edges were within about 0.8 eV, as often high as low. MgO's was about 3 eV too low, and that of an oxide of Al and Ti 1.5 eV too high. So a change in the barrier for electrons between insulators was no better than predicting none.", "caveats": ["By our own rule, a cell is partly crystallised if its cations' strongest Bragg peak is over half a perfect crystal's. Glassy ones have 0.15 to 0.4 of it, and some lie between.", "The hybrid's gaps of these glasses can miss those of real films by about 2 eV either way. Silica's is 9.9 eV against a measured 8.9 (Afanas'ev and Stesmans, 2000), and MgO's barriers on GaN are 2.3 eV for holes and 0.1 for electrons, against a measured 1.2 and 2.8 (Supardan and colleagues, 2019)."], "quench_ps": 13.8, "partly_crystallised": false, "gap_ev": {"r2scan": 2.986, "hse06": 3.91, "dielectric_dependent_pbe0": 5.189, "dielectric_dependent_pbe0_with_vibrations": 4.804}, "cations": {"Ca": {"anions_around": 4.745, "median_bond_angstrom": 2.312}, "Mg": {"anions_around": 4.167, "median_bond_angstrom": 1.985}}, "largest_force_left_ev_angstrom": 0.009, "structure_from_learned_potential": {"lattice_angstrom": [[12.404, 0.0, 0.0], [0.0, 12.404, 0.0], [0.0, 0.0, 12.404]], "sites_fractional": [["Ca", 0.7564, 0.0684, 0.9129], ["O", 0.9853, 0.0541, 0.1708], ["O", 0.9561, 0.3576, 0.1096], ["Ca", 0.9835, 0.185, 0.0407], ["O", 0.6544, 0.004, 0.0542], ["Mg", 0.7278, 0.6158, 0.1064], ["Ca", 0.4645, 0.7542, 0.316], ["Ca", 0.0691, 0.9281, 0.0322], ["O", 0.6082, 0.5089, 0.5129], ["Ca", 0.6065, 0.9421, 0.4992], ["O", 0.0745, 0.9718, 0.7016], ["O", 0.3733, 0.728, 0.4771], ["Ca", 0.0344, 0.1316, 0.7788], ["Ca", 0.7985, 0.7089, 0.5722], ["Ca", 0.6132, 0.5876, 0.858], ["O", 0.6028, 0.1159, 0.8156], ["O", 0.9463, 0.4178, 0.8419], ["Ca", 0.8992, 0.0964, 0.3242], ["Ca", 0.1284, 0.6737, 0.9332], ["O", 0.0892, 0.6627, 0.3213], ["Ca", 0.5334, 0.6935, 0.5834], ["Ca", 0.5848, 0.8406, 0.05], ["O", 0.8082, 0.2221, 0.9964], ["O", 0.4347, 0.4249, 0.1119], ["Ca", 0.2547, 0.1206, 0.9938], ["Ca", 0.3209, 0.2906, 0.1635], ["O", 0.2023, 0.4223, 0.2343], ["O", 0.8819, 0.9293, 0.9663], ["O", 0.7859, 0.521, 0.2213], ["O", 0.9674, 0.1436, 0.4818], ["O", 0.0978, 0.0675, 0.928], ["O", 0.3287, 0.3733, 0.8318], ["Ca", 0.4117, 0.4922, 0.279], ["O", 0.4573, 0.8921, 0.9245], ["Ca", 0.5123, 0.0814, 0.9727], ["Ca", 0.8805, 0.3095, 0.4548], ["O", 0.4061, 0.147, 0.0969], ["O", 0.0556, 0.7464, 0.1052], ["O", 0.4863, 0.024, 0.3867], ["Ca", 0.4578, 0.6112, 0.0867], ["Ca", 0.7937, 0.3094, 0.8399], ["O", 0.14, 0.6744, 0.5487], ["Ca", 0.68, 0.5756, 0.363], ["O", 0.6127, 0.6666, 0.0177], ["O", 0.2162, 0.6223, 0.7836], ["O", 0.2849, 0.0673, 0.5906], ["Ca", 0.6503, 0.1285, 0.3563], ["Ca", 0.7909, 0.3425, 0.1617], ["O", 0.1332, 0.9291, 0.3829], ["Mg", 0.9456, 0.4677, 0.9943], ["Ca", 0.927, 0.6478, 0.231], ["Ca", 0.1467, 0.0666, 0.2625], ["Ca", 0.4719, 0.3895, 0.9355], ["Ca", 0.8927, 0.7537, 0.0005], ["O", 0.277, 0.8221, 0.6945], ["Ca", 0.0905, 0.7685, 0.6949], ["O", 0.2718, 0.1855, 0.3245], ["O", 0.789, 0.2406, 0.3131], ["Ca", 0.1821, 0.8099, 0.2391], ["Ca", 0.8097, 0.9657, 0.1307], ["Ca", 0.1675, 0.5868, 0.1707], ["O", 0.8353, 0.5801, 0.9855], ["Ca", 0.4008, 0.0248, 0.2269], ["O", 0.4102, 0.5889, 0.6704], ["O", 0.508, 0.8773, 0.6275], ["Mg", 0.339, 0.8827, 0.0405], ["O", 0.6367, 0.4044, 0.8076], ["O", 0.9831, 0.7372, 0.8407], ["O", 0.4473, 0.2646, 0.6026], ["O", 0.7075, 0.6455, 0.7183], ["O", 0.2302, 0.8284, 0.9409], ["O", 0.4398, 0.8554, 0.1619], ["O", 0.171, 0.267, 0.0439], ["O", 0.1022, 0.5068, 0.0176], ["O", 0.8128, 0.3016, 0.6353], ["Ca", 0.9171, 0.9088, 0.7752], ["Ca", 0.1541, 0.3775, 0.8816], ["O", 0.3488, 0.0912, 0.8429], ["Ca", 0.3864, 0.1526, 0.4727], ["Ca", 0.002, 0.5688, 0.4788], ["Ca", 0.3454, 0.8944, 0.5464], ["O", 0.3275, 0.4529, 0.4342], ["O", 0.4333, 0.5778, 0.9078], ["Ca", 0.1889, 0.3452, 0.3956], ["Ca", 0.72, 0.4705, 0.6444], ["O", 0.5471, 0.61, 0.254], ["O", 0.3158, 0.6582, 0.2357], ["O", 0.7594, 0.988, 0.3204], ["Mg", 0.2805, 0.6725, 0.6322], ["O", 0.6649, 0.1116, 0.5355], ["Mg", 0.1052, 0.3812, 0.1213], ["Mg", 0.3387, 0.5241, 0.7941], ["Ca", 0.366, 0.7479, 0.8376], ["Ca", 0.6073, 0.2257, 0.6719], ["O", 0.6401, 0.7622, 0.4466], ["O", 0.2329, 0.9671, 0.1386], ["Ca", 0.83, 0.1176, 0.6011], ["O", 0.7912, 0.7668, 0.1563], ["Ca", 0.4838, 0.9887, 0.7628], ["O", 0.9282, 0.8229, 0.6049], ["Ca", 0.7573, 0.8128, 0.3264], ["Ca", 0.3078, 0.2233, 0.7195], ["Ca", 0.248, 0.6183, 0.411], ["Ca", 0.2244, 0.9623, 0.7986], ["O", 0.8623, 0.0867, 0.7687], ["O", 0.0334, 0.397, 0.4751], ["O", 0.1258, 0.2758, 0.7305], ["O", 0.8915, 0.543, 0.618], ["Ca", 0.9923, 0.3831, 0.6628], ["Ca", 0.1133, 0.0425, 0.5391], ["O", 0.8728, 0.6929, 0.3992], ["Ca", 0.0262, 0.7966, 0.4506], ["Ca", 0.4472, 0.4421, 0.5648], ["Ca", 0.8789, 0.594, 0.7959]]}, "structure_after_r2scan": {"lattice_angstrom": [[12.476, 0.41, -0.236], [0.41, 12.309, 0.008], [-0.236, 0.008, 12.443]], "sites_fractional": [["Ca", 0.7504, 0.0775, 0.9158], ["O", 0.9959, 0.0543, 0.1676], ["O", 0.9617, 0.3615, 0.1117], ["Ca", 0.9854, 0.188, 0.0418], ["O", 0.6561, 0.9978, 0.0495], ["Mg", 0.7375, 0.6129, 0.0876], ["Ca", 0.4556, 0.7519, 0.3224], ["Ca", 0.0685, 0.9317, 0.0317], ["O", 0.6054, 0.5078, 0.507], ["Ca", 0.6106, 0.945, 0.5081], ["O", 0.0695, 0.9742, 0.7032], ["O", 0.3679, 0.7256, 0.4873], ["Ca", 0.0306, 0.1372, 0.7788], ["Ca", 0.7926, 0.7128, 0.5686], ["Ca", 0.5927, 0.5687, 0.8362], ["O", 0.5901, 0.1009, 0.8174], ["O", 0.9516, 0.414, 0.8409], ["Ca", 0.9169, 0.0782, 0.327], ["Ca", 0.128, 0.6713, 0.9296], ["O", 0.0772, 0.6711, 0.3212], ["Ca", 0.5371, 0.6901, 0.5843], ["Ca", 0.5954, 0.8293, 0.0465], ["O", 0.8081, 0.2306, 0.9969], ["O", 0.432, 0.4198, 0.1255], ["Ca", 0.2558, 0.1151, 0.9987], ["Ca", 0.3237, 0.2877, 0.1721], ["O", 0.206, 0.4305, 0.2383], ["O", 0.8846, 0.9386, 0.9637], ["O", 0.782, 0.5226, 0.2143], ["O", 0.9726, 0.1444, 0.4817], ["O", 0.0979, 0.0708, 0.9295], ["O", 0.3223, 0.3662, 0.8342], ["Ca", 0.4002, 0.4965, 0.2857], ["O", 0.4516, 0.8803, 0.9309], ["Ca", 0.5053, 0.0694, 0.9707], ["Ca", 0.8969, 0.3098, 0.4435], ["O", 0.4096, 0.1466, 0.096], ["O", 0.0522, 0.7533, 0.1016], ["O", 0.5051, 0.0334, 0.3808], ["Ca", 0.4691, 0.6016, 0.0902], ["Ca", 0.8081, 0.3044, 0.8286], ["O", 0.1365, 0.6868, 0.5474], ["Ca", 0.6765, 0.5706, 0.3592], ["O", 0.6097, 0.6492, 0.0039], ["O", 0.214, 0.6252, 0.7779], ["O", 0.2893, 0.0707, 0.5804], ["Ca", 0.6653, 0.1277, 0.3581], ["Ca", 0.7977, 0.3399, 0.1592], ["O", 0.1083, 0.9411, 0.3807], ["Mg", 0.9502, 0.4676, 0.991], ["Ca", 0.9171, 0.6464, 0.2323], ["Ca", 0.1564, 0.0741, 0.2628], ["Ca", 0.4524, 0.3766, 0.9553], ["Ca", 0.8965, 0.7601, 0.9972], ["O", 0.2824, 0.8244, 0.702], ["Ca", 0.0864, 0.7699, 0.6947], ["O", 0.2775, 0.1908, 0.325], ["O", 0.7999, 0.2329, 0.3083], ["Ca", 0.1609, 0.8183, 0.2437], ["Ca", 0.8125, 0.9661, 0.13], ["Ca", 0.1619, 0.5967, 0.1699], ["O", 0.847, 0.5888, 0.9801], ["Ca", 0.4181, 0.0209, 0.2242], ["O", 0.421, 0.5891, 0.6875], ["O", 0.5105, 0.8782, 0.6253], ["Mg", 0.3424, 0.8681, 0.0535], ["O", 0.6462, 0.3908, 0.778], ["O", 0.9792, 0.7419, 0.8364], ["O", 0.4425, 0.265, 0.605], ["O", 0.6971, 0.6407, 0.7108], ["O", 0.2305, 0.8201, 0.9503], ["O", 0.4612, 0.8483, 0.1651], ["O", 0.1759, 0.2664, 0.0501], ["O", 0.1033, 0.5077, 0.0169], ["O", 0.8401, 0.3099, 0.6208], ["Ca", 0.9127, 0.9192, 0.7735], ["Ca", 0.1524, 0.3697, 0.8844], ["O", 0.3407, 0.0832, 0.8444], ["Ca", 0.3942, 0.1532, 0.4717], ["Ca", 0.0031, 0.5774, 0.4801], ["Ca", 0.3448, 0.8937, 0.5556], ["O", 0.3254, 0.4633, 0.4434], ["O", 0.4243, 0.5586, 0.917], ["Ca", 0.197, 0.3533, 0.3998], ["Ca", 0.729, 0.4665, 0.6328], ["O", 0.5334, 0.6034, 0.2623], ["O", 0.3022, 0.674, 0.2419], ["O", 0.7757, 0.9802, 0.3174], ["Mg", 0.2858, 0.6766, 0.6327], ["O", 0.6715, 0.1139, 0.5384], ["Mg", 0.1094, 0.3851, 0.1251], ["Mg", 0.3339, 0.5165, 0.7946], ["Ca", 0.3639, 0.7372, 0.847], ["Ca", 0.6007, 0.2185, 0.6826], ["O", 0.6316, 0.7624, 0.444], ["O", 0.2434, 0.9651, 0.1462], ["Ca", 0.8374, 0.1278, 0.5971], ["O", 0.7815, 0.7679, 0.1433], ["Ca", 0.4758, 0.9738, 0.7684], ["O", 0.913, 0.8328, 0.6047], ["Ca", 0.7326, 0.8121, 0.3134], ["Ca", 0.3068, 0.2178, 0.7176], ["Ca", 0.2397, 0.6294, 0.4125], ["Ca", 0.2193, 0.957, 0.8113], ["O", 0.8532, 0.1109, 0.7734], ["O", 0.0408, 0.4035, 0.4725], ["O", 0.1278, 0.2691, 0.7312], ["O", 0.896, 0.5542, 0.6174], ["Ca", 0.9996, 0.3887, 0.6581], ["Ca", 0.1164, 0.0452, 0.5421], ["O", 0.8608, 0.6962, 0.3955], ["Ca", 0.0045, 0.8099, 0.4488], ["Ca", 0.4536, 0.4429, 0.5696], ["Ca", 0.8726, 0.6004, 0.794]]}, "run_times": ["r²SCAN and HSE06 on the channel's crystal in our DFT code (8 atoms): 8 s on 16 vCPUs (Intel Xeon).", "melt, quench and vibrations of the glass with PET-MAD, 6 runs (114 atoms): 2,491 to 3,576 s each on 4 vCPUs (AMD EPYC).", "r²SCAN relaxation of the glass in our DFT code, 6 runs (114 atoms): 143 to 1,750 s each on 16 vCPUs (AMD EPYC, Intel Xeon).", "levels of the glass in our DFT code, once with HSE06 and twice with dielectric-dependent PBE0, 6 runs (114 atoms): 460 to 734 s each on 16 vCPUs (AMD EPYC, Intel Xeon).", "melt and quench of the insulator on the channel with PET-MAD, 10 runs (286 atoms): 1,322 to 2,205 s each on 16 vCPUs (AMD EPYC).", "r²SCAN relaxation of the stack in our DFT code, 10 runs (382 atoms): 250 to 1,157 s each on 16 vCPUs (AMD EPYC, Intel Xeon)."]}